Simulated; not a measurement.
{"formula": "MgSeO3", "space_group": "Pnma", "property": "barrier to an ion's migration", "of": {"ion": "Mg", "charge": 2, "mechanism": "interstitial", "path": "the easiest"}, "method": {"name": "HSE06 in a supercell, on paths from nudged elastic bands in the learned potential PET-MAD", "program": "The DFT code, with UPET 0.3.1 and ASE 3.30 for the paths", "known_error": "In our tests on 21 barriers of charged defects in insulators, nearly all of them vacancies, HSE06 missed the measured one by 0.16 eV on average and was too low in 17, where r²SCAN missed by 0.13 eV."}, "notes": ["The barrier is the least energy, above the lowest form of one isolated interstitial, at which the hops that were found join into an endless path. The energy to make the interstitial, its binding to other defects, and zero-point motion are left out.", "The supercell has 80 atoms and repeats every 10.0 Å, with the crystal's lattice held. The interstitial is made by adding Mg²⁺, against a uniform background charge, so no polaron goes with it. The lattice is r²SCAN's, and HSE06's own could give another barrier. The potential has no notion of charge, so its own energies may be those of another charge.", "The potential's own figures and the hops' lengths come from structures that the learned potential PET-MAD relaxed and DFT didn't. The potential was trained on r²SCAN, and has no notion of charge.", "HSE06 samples the supercell's whole zone with one special k-point.", "The search follows a limited number of forms and hops, and can miss a lower path.", "Fixed settings of the search for hops, unless a run says otherwise: BFGS relaxes the defect's forms to 0.015 eV/Å or for 150 steps, whichever comes first. Each hop is first relaxed halfway along, in up to 5 of the roomiest ways past the atoms in between. Only hops that may bear on a barrier, and a few more, get a band, by one of those ways. Another way gets one only if its middle lies below that band's top, so a lower way can be missed. A band starts with 5 to 9 images between its ends, and has springs of 1 eV/Å² and the improved tangent. FIRE moves it to 0.3 eV/Å or for 25 steps, and then, with its top image climbing and looser limits for the others, to 0.04 eV/Å or for 80 steps. A band that passes a resting place is split there. A top image that hasn't settled is then moved on its own, by BFGS. A hop is given up if its ends relax to other places, if over 0.12 eV/Å is left on its top image, or if an atom jumps over 2.2 Å between images. In a larger cell BFGS relaxes each form and saddle to 0.01 eV/Å or for 110 steps, with a saddle kept from moving along its unstable mode, or along its band if none is found. It counts as lost there if its fastest atom's distance to one of its 4 nearest neighbours changes by over 0.3 Å. Any band still running 120 minutes into the search is stopped, and so is any relaxation at 180 minutes.", "Fixed settings of the denser bands in PET-MAD: up to 12 hops that still have no saddle, and may decide the easiest path or the barrier that was asked for, get such bands from two starts, and keep the lower. Those have 7 to 35 images between their ends, whatever number the run has set, and springs of 5 eV/Å². FIRE moves them whole for up to 250 steps, and only then do their top images climb, by BFGS. They are given up 220 minutes into the search, and in this potential the search's other two limits on time are 180 minutes longer than usual.", "Fixed settings of DFT's correction of a hop: it takes up to 10 quasi-Newton steps, which start from the potential's force constants and move no atom over 0.2 Å. They end once the next is predicted to change the energy by under 0.02 eV, or 0.06 after the last that is allowed, and that change is added. A saddle whose first forces reach 0.15 eV/Å (rms) is also tested by a step off it, if any step is left. HSE06 takes its own such steps after the semilocal functional's, from that one's geometry and force constants wherever it has settled the cell.", "The remaining notes are on the crystal's structure and ground state.", "A real form can lie above another if it is made at high pressure or temperature. DFT can also misrank two forms, as r²SCAN puts rutile above anatase, and hcp Co above bcc.", "The gap in r²SCAN is typically 20 to 30% too narrow, by our tests."], "caution": "Some of these results are doubtful; see the notes after them.", "values": {"barrier_eV": 0.49, "path_crosses_the_crystal": "along ⟨101⟩, or along a like direction in a separate row", "hops_calculated_in_DFT": [{"between": "form A and form B", "atoms_move_by_Å": [2.02, 1.49, 1.29], "saddle_above_the_lowest_form_eV": 0.49}, {"between": "form C and form D", "length_Å": 1.36, "saddle_above_the_lowest_form_eV": 0.5}, {"between": "form C and form C", "length_Å": 1.28, "direction": "along b", "saddle_above_the_lowest_form_eV": 0.56}, {"between": "form A and form C", "atoms_move_by_Å": [2.03, 1.49], "saddle_above_the_lowest_form_eV": 0.56}, {"between": "form A and form D", "atoms_move_by_Å": [1.97, 1.49, 1.36], "saddle_above_the_lowest_form_eV": 0.66}, {"between": "form A and form C", "atoms_move_in_step": false, "atoms_move_by_Å": [2.68, 1.78, 1.49], "saddle_above_the_lowest_form_eV": 0.66}], "neighbours_of_the_ion_that_moves_farthest": {"at_the_limiting_saddle": "4 O at 1.83 to 2.04 Å and 2 Se at 2.52 to 2.68 Å", "nearest_other_atom_there": "Mg at 2.73 Å", "nearest_O_there_had_they_not_moved": "1.61 to 2.11 Å"}, "by_the_learned_potential_alone": {"barrier_without_size_correction_eV": 0.54, "energies_along_the_limiting_hop_without_size_correction_eV": [0.0, 0.17, 0.26, 0.46, 0.54, 0.41, 0.15], "limiting_hop_bows_by_Å": 0.3}}, "structure": {"cell": {"a": 5.933, "b": 7.663, "c": 5.004}, "sites": [["Mg", "4a", 0, 0, 0], ["Se", "4c", 0.0224, 0.25, 0.4819], ["O", "4c", 0.0691, 0.25, 0.8208], ["O", "8d", 0.1825, 0.0787, 0.3619]], "relaxed_in": "r²SCAN", "starting_structure": "a calculated one from the Materials Project"}, "ground_state": {"method": "r²SCAN", "program": "dft", "energy_above_hull_meV_per_atom": 37, "magnetic_order": "none"}, "notes_on_the_results": {"notes": ["As the potential relaxes it in this supercell, without DFT, the interstitial can rest in several forms. Form A is a pair of Mg atoms 2.98 Å apart, in place of one on a site of Mg. Form B, which is 0.15 eV higher, is a pair of Mg atoms 2.58 Å apart, in place of one on a site of Mg. Form C, which is 0.26 eV higher, is at (0.20, 0.17, 0.08), with 3 O at 1.85 to 1.96 Å, 1 more O at 2.23 Å and 2 Se at 2.36 to 2.61 Å. Form D, which is 0.38 eV higher, is a pair of Mg atoms 2.78 Å apart, in place of one on a site of Mg.", "The barrier isn't corrected for the strain between the defect and its periodic copies, which is often worth 0.1 eV. The potential's correction, from a cell of 320 atoms (15.5 Å), wasn't applied, since not every form and saddle could be followed into that cell.", "For comparison, r²SCAN by the DFT code puts the limiting saddle 0.51 eV above the same form of the interstitial, in the same supercell, where HSE06 has 0.49.", "On the interstitial as r²SCAN had relaxed it, HSE06 found forces of 0.38 eV/Å (rms), and took 1 step, which moved atoms by up to 0.03 Å. On the saddle as r²SCAN had relaxed it, HSE06 found forces of 0.38 eV/Å (rms), and took 1 step, which moved atoms by up to 0.10 Å.", "Of 40 candidate hops, the potential has a finished band for 27. The search dropped 6 of the 40 beforehand, for lying over about 5 eV halfway or for sliding to another resting place. With no correction for the cell's size, it has the limiting hop's top at 0.54 eV. The lowest hops that this calculation left to the potential are one from form A to form D, in which the interstitial only turns in place, 2 atoms moving by 1.63 and 1.59 Å, with its top at 0.50 eV; one from form B to form D, in which 3 atoms move, but not in step, by 2.24, 1.36 and 1.29 Å, at 0.58 eV; one from form B to form C, in which 2 atoms move together, by 2.58 and 1.30 Å, at 0.58 eV. Those with no finished band include one from form B to form D, in which the interstitial only turns in place, 2 atoms moving by 1.86 and 1.81 Å, whose roughly relaxed middle lies at 0.67 eV.", "In the supercell the potential has 0.54 eV for the saddle that limits its own easiest path, and on the same structures, with no atom moved, a second potential, PET-OMat, has 0.53 eV.", "The remaining notes are on the crystal's structure and ground state.", "The crystal lies 37 meV per atom above another structure of this formula, one built by analogy with a form of NiSeO₃, in space group C2/c."]}, "run_times": {"this_property": ["HSE06 single point, 22 runs: from 9 s (20 atoms, 18 k-points) to 69 s (81 atoms, 1 k-point, charged cell) on 16 vCPUs (AMD EPYC), summing to 16 min.", "r²SCAN single point, 20 runs: from 7 s (20 atoms, 18 k-points) to 25 s (81 atoms, 1 k-point, charged cell) on 4 vCPUs (AMD EPYC), summing to 6.3 min.", "The learned potential PET-MAD, relaxations and nudged elastic bands for an interstitial's hops, then single points of the smaller cell in PET-OMat (81 atoms, at least 27 paths, minima and saddles relaxed again with 321 atoms): 3.4 h on 16 vCPUs (Intel Xeon).", "The learned potential PET-MAD, finite-difference Hessian to precondition DFT's steps, 7 runs (81 atoms): 81 s to 2.0 min each on 4 vCPUs (AMD EPYC), summing to 12 min.", "Together these used 61 vCPU-hours."]}}